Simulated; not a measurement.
{"formula": "C5H4OS3", "space_group": "P2_1/c", "property": "spin–orbit splittings at the band edges", "method": {"name": "r²SCAN with spin–orbit coupling", "program": "dft", "known_error": "In our tests on 11 semiconductors with no atom heavier than tellurium, r²SCAN's split-off energies were typically 5% under the measured ones (in Carrier and Wei, arXiv:cond-mat/0403409), while its gaps are usually too narrow, and its spin splittings have had only one test against measurement (Sakano et al., arXiv:1205.3005)."}, "notes": ["The bands, and so the gap, were made self-consistent with spin–orbit coupling, with no atom moved.", "The crystal has an inversion, which with time reversal keeps every level twofold, so no band's spins are split.", "Coordinates of k are in the reciprocal axes of the conventional cell.", "The remaining notes are on the crystal's structure and ground state.", "In a crystal of molecules, the gap in r²SCAN+rVV10 was typically 35 to 45% narrower than by G₀W₀ in our tests."], "values": {"r²SCAN_gap_without_the_coupling_eV": 2.77, "r²SCAN_gap_with_the_coupling_eV": 2.77, "valence_top_at": "near k = (0.21, 0.33, −0.08)", "conduction_bottom_at": "near k = (0.46, 0, −0.42)", "valence_spin_splitting_meV": 0, "valence_spin_splitting_coefficient_α_eV_Å": 0, "conduction_spin_splitting_meV": 0, "conduction_spin_splitting_coefficient_α_eV_Å": 0}, "structure": {"cell": {"a": 3.943, "b": 10.972, "c": 14.595, "beta": 96.35}, "sites": [["C", "4e", 0.029, 0.1273, 0.4202], ["C", "4e", 0.0888, 0.6893, 0.9939], ["C", "4e", 0.1332, 0.2282, 0.3602], ["C", "4e", 0.1671, 0.1607, 0.9], ["C", "4e", 0.402, 0.1332, 0.7421], ["H", "4e", 0.0033, 0.1429, 0.5698], ["H", "4e", 0.1767, 0.5717, 0.1146], ["H", "4e", 0.2447, 0.0656, 0.4385], ["H", "4e", 0.365, 0.6964, 0.9979], ["O", "4e", 0.4731, 0.593, 0.8238], ["S", "4e", 0.0774, 0.1538, 0.0143], ["S", "4e", 0.2607, 0.2136, 0.2512], ["S", "4e", 0.3272, 0.0429, 0.8395]], "relaxed_in": "r²SCAN+rVV10", "starting_structure": "a measured one from the Crystallography Open Database"}, "ground_state": {"method": "r²SCAN+rVV10", "program": "dft", "energy_above_hull_meV_per_atom": 211, "magnetic_order": "none"}, "notes_on_the_results": {"notes": ["Without the coupling, neither edge is a threefold level that lies clear of the other bands, so no split-off energy is given.", "The remaining notes are on the crystal's structure and ground state.", "Its volume ends 6% smaller than in the measured structure from which it began. The calculation leaves out thermal and zero-point expansion."]}, "run_times": {"this_property": ["r²SCAN single point, 2 runs (52 atoms): 6 s (20 k-points) and 10 s (64 k-points) on 16 vCPUs (AMD EPYC).", "r²SCAN single point with band energies, 3 runs (52 atoms, 20 k-points): from 7 s (bands at 10 k-points) to 17 s (bands at 42 k-points) on 16 vCPUs (AMD EPYC), summing to 39 s.", "r²SCAN+SOC single point with band energies (52 atoms, 20 k-points, with a search for the band edges over many further k-points): 37 s on 16 vCPUs (Intel Xeon).", "Together these used 25 vCPU-minutes."]}}